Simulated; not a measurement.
{"formula": "Rb2YbP2O7", "space_group": "C2/c", "property": "orbital make-up of the electronic states", "method": {"name": "r²SCAN, with Löwdin's projections of the states", "program": "our DFT code", "known_error": "In our tests on 61 crystals, our DFT code and VASP agreed within 0.05 eV on a centre and 1 point on a share nine times in ten, but another choice of orbitals often changes a share by 10 to 60% of itself, and typically moves a centre by 0.1 eV, or by 0.3 for an early metal's d and 0.7 for a metal's p."}, "notes": ["Our DFT code projects the states on free atoms' orbitals, made orthogonal by Löwdin's method, and our own script averages over energy, so counts and shares are approximate.", "A shell's centre is the mean energy of the middle 80% of its filled states, over all its element's atoms, and its marks are the means around their 10% and 90% points. Its count includes its share of the bonds, so a formally empty shell has one too.", "Energies are from the Fermi level, and states are counted down to −12 eV, or −17 for Rb 4p. A shell may have gaps between its marks, so its centre is a mean and needn't be a level. Weight in a distant band can pull a mark far out, and the centre too.", "Densities of states are of both spins, and are converged to about 5%, except beside narrow peaks and in dips. Those at the Fermi level are averaged over about 0.1 eV, so beside a steep edge they take in its tail.", "The empty d shell of Rb isn't projected on, though those of Ca, Sr and Ba are. So the other atoms' figures take in part of that weight, and can read up to about a fifth higher than they would beside one of those three.", "The rest of the states lies in shells that aren't named, such as most elements' outer s, or in no orbital, as between the atoms. Most metals' empty p shells aren't projected on, so their neighbours' counts and shares take in part of that weight.", "The d shell of Yb is wide enough to take in part of the neighbours' states, so its weight in the filled states and at the Fermi level can be too high.", "These states are calculated without spin–orbit coupling, which would split Rb 4p and Yb 4f.", "The remaining notes are on the crystal's structure and ground state.", "r²SCAN binds trivalent Yb too weakly, by about 0.6 eV for each Yb atom beyond its usual error, and divalent YbCl₂ by 0.4, in our tests against measurement."], "caution": "Some of these results are doubtful; see the notes after them.", "structure": {"cell": {"a": 10.121, "b": 5.779, "c": 13.158, "beta": 106.59}, "sites": [["Rb", "8f", 0.1475, 0.2202, 0.6673], ["Yb", "4c", 0.25, 0.25, 0], ["P", "8f", 0.0318, 0.2727, 0.369], ["O", "4e", 0, 0.1612, 0.25], ["O", "8f", 0.106, 0.5016, 0.3686], ["O", "8f", 0.1101, 0.3016, 0.1142], ["O", "8f", 0.1188, 0.0853, 0.4366]], "relaxed_in": "r²SCAN", "starting_structure": "a guess, made by putting other elements into another crystal's structure, and relaxing or resizing it with learned potentials"}, "values": {"filled_shells": {"Rb 4p": {"electrons_per_atom": 5.9, "centre_eV": -14.32, "lower_mark_eV": -14.5, "upper_mark_eV": -14.0}, "Yb 5d": {"electrons_per_atom": 0.7, "centre_eV": -8.33, "lower_mark_eV": -10.7, "upper_mark_eV": -6.3}, "Yb 4f": {"electrons_per_atom": 13.9, "centre_eV": -0.05, "lower_mark_eV": -0.1, "upper_mark_eV": 0.0}, "P 3p": {"electrons_per_atom": 0.9, "centre_eV": -10.03, "lower_mark_eV": -11.2, "upper_mark_eV": -7.7}, "O 2p": {"electrons_per_atom": 4.7, "centre_eV": -7.82, "lower_mark_eV": -10.6, "upper_mark_eV": -6.0}}, "states_at_the_fermi_level_per_eV_per_atom": 0.13, "mean_states_per_eV_per_atom_in_ranges_from_the_fermi_level": {"−1.5 to 0 eV": 0.78, "−0.3 to 0 eV": 3.89, "0 to 0.3 eV": 0.017, "0 to 1.5 eV": 0.046}, "shares_at_the_fermi_level_percent": {"Yb 4f": 99, "the rest": 1}, "states_at_the_fermi_level_per_eV_per_atom_of_its_element": {"Yb 5d": 0.0, "Yb 4f": 1.57, "P 3p": 0.001, "O 2p": 0.001}}, "ground_state": {"method": "r²SCAN", "program": "our DFT code", "energy_above_hull_meV_per_atom": 32, "magnetic_order": "none"}, "notes_on_the_results": {"notes": ["What a shell has below the lowest energy that is counted, as in the 2s bands of N, O and F, is left out, so its count can be short. That limit may run through a band here, so the marks and centres of P 3p and O 2p may depend on it.", "Averaged over about 0.1 eV, the curve that gives the ranges' means has 4.777 at its own Fermi level, so the figures at the Fermi level depend much on how the states are smeared and sampled.", "Within 1.5 eV of the Fermi level the density of states, per eV and atom and averaged over about 0.1 eV, is highest (5.91) at −0.05 eV. It stays above half of that from −0.13 to +0.03 eV. Unaveraged, it is under 0.002, as in a gap or a very light band, from about −5.69 to −0.14 eV.", "The remaining notes are on the crystal's structure and ground state.", "r²SCAN puts ytterbium's filled 4f states too high, which often closes a gap. In that functional the crystal's electrons nearly fill whole bands, so the real one may well be a semiconductor."]}, "run_times": {"this_property": ["Our DFT code, r²SCAN single point with density of states (24 atoms, 7×7×7 k-mesh, 14×14×14 k-mesh for the density of states): 11 min on 16 vCPUs (Intel Xeon)."]}}